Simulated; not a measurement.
{"formula": "YAu6In", "space_group": "C2/m", "property": "band gap", "method": {"name": "HSE06, without phonons or spin–orbit coupling", "program": "dft", "known_error": "In our tests HSE06 closed several narrow gaps, of up to 0.3 eV, and an optical one of 0.75 eV. A zero can also be false where the real crystal has a lower symmetry."}, "structure": {"cell": {"a": 9.369, "b": 4.406, "c": 8.225, "beta": 115.84}, "sites": [["Y", "2a", 0, 0, 0], ["Au", "4i", 0.2457, 0, 0.3815], ["Au", "4i", 0.2578, 0, 0.8691], ["Au", "4i", 0.4872, 0, 0.2486], ["In", "2c", 0, 0, 0.5]], "relaxed_in": "r²SCAN", "starting_structure": "a calculated one from the Alexandria database"}, "values": {"band_gap_eV": 0.0, "band_gap_with_spin_orbit_eV": null}, "ground_state": {"method": "r²SCAN", "program": "dft", "energy_above_hull_meV_per_atom": 29, "band_gap_eV": 0.0, "band_gap_with_spin_orbit_eV": 0.0, "magnetic_order": "none"}, "notes_on_the_results": {"notes": ["HSE06 with spin–orbit coupling wasn't run, since so plain a metal would have no gap with it either."]}, "run_times": {"this_property": ["HSE06 single point with band energies (8 atoms, 98 k-points, bands at 7 k-points): 25 s on 16 vCPUs (AMD EPYC)."]}}